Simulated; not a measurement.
{"formula": "AgMnScBr6", "space_group": "P-31c", "property": "relaxed structure and formation energy", "method": {"name": "r²SCAN+U+rVV10 (U = 1.7 eV on Mn)", "program": "dft", "known_error": "On oxides and halides with a U in our tests, it missed measured formation enthalpies by 0.03 eV per atom and volumes by 2% on average. Its competing phases and elements may have used any of our builds. Put on one zero, their energies agreed within 0.13 meV per atom in nine of ten, but about one magnetic run in fifty ended in another state."}, "notes": ["A learned potential took the relaxation's first steps, and DFT finished it. No distortion of lower symmetry was looked for, except any that an order of spins or orbitals brings, so the crystal may be unstable against one.", "The hull is built from a list of measured and predicted phases of these elements, in the same method. Most of those were relaxed by a learned potential and then loosely by DFT, which in a few left the potential's cell as it was.", "The energies of the metals with a U, and of O₂, F₂ and Cl₂, each have a shift that is fitted to measured formation enthalpies.", "Our list of phases has no other structure of this formula, so none was compared.", "Its gap is called direct or indirect in the zone of the magnetic cell, which is twice as large as the crystal's primitive cell and folds its bands.", "In our tests on five chlorides and bromides, the gap in r²SCAN with a U was up to 1.5 eV too narrow.", "r²SCAN+U+rVV10 can choose the wrong magnetic order, or give one to a crystal that really has none."], "structure": {"cell": {"a": 6.733, "c": 12.505}, "sites": [["Ag", "2b", 0, 0, 0], ["Mn", "2c", "1/3", "2/3", 0.25], ["Sc", "2d", "2/3", "1/3", 0.25], ["Br", "12i", 0.0038, 0.3527, 0.6283]], "relaxed_in": "r²SCAN+U+rVV10 (U = 1.7 eV on Mn)", "before_relaxation": {"source": "a calculated one from the Alexandria database", "space_group": "P-31c", "cell": {"a": 6.803, "c": 12.829}, "sites": [["Ag", "2b", 0, 0, 0], ["Mn", "2c", "1/3", "2/3", 0.25], ["Sc", "2d", "2/3", "1/3", 0.25], ["Br", "12i", 0.0021, 0.3544, 0.6311]]}}, "values": {"formation_energy_eV_per_atom": -1.364, "energy_above_hull_meV_per_atom": 21, "band_gap_eV": 2.54, "gap_is_direct": false, "least_direct_gap_eV": 2.61, "density_g_per_cm3": 4.65, "volume_Å3_per_atom": 27.28, "magnetic_order": "antiferromagnetic", "kind_of_order_is_decided_in_this_method": true, "net_moment_μB_per_formula_unit": 0.0, "dimensions_of_bonding": 3, "is_polar": false, "nearest_neighbours_Å": {"Sc–Br": 2.65, "Mn–Br": 2.68, "Ag–Br": 2.86}, "neighbours": {"Ag": "6 Br at 2.86 Å [AgBr₆ octahedron]", "Mn": "6 Br at 2.68 Å [MnBr₆ octahedron, angles 86 to 93°]", "Sc": "6 Br at 2.65 Å [ScBr₆ octahedron]", "Br": "1 Sc at 2.65 Å, 1 Mn at 2.68 Å and 1 Ag at 2.86 Å"}, "shortest_distances_of_other_pairs_Å": {"Mn–Sc": 3.89}, "lowest_mixture_of_other_formulas": [{"formula": "ScBr3", "space_group": "R-3", "share_of_atoms": 0.444, "formation_energy_eV_per_atom": -1.954, "structure_is_by_analogy": true}, {"formula": "MnBr2", "space_group": "P-3m1", "share_of_atoms": 0.333, "formation_energy_eV_per_atom": -1.259, "structure_is_from": "the Materials Project"}, {"formula": "AgBr", "space_group": "Fm-3m", "share_of_atoms": 0.222, "formation_energy_eV_per_atom": -0.436, "structure_is_from": "the Materials Project"}], "energy_above_that_mixture_meV_per_atom": 21}, "notes_on_the_results": {"notes": ["Through its 6 Br, Ag shares corners with 6 Mn and 6 Sc. Through its 6 Br, Mn shares edges with 3 Sc, and corners with 6 Ag. Through its 6 Br, Sc shares edges with 3 Mn, and corners with 6 Ag.", "The formation energy is relative to fcc Ag, Mn's fitted energy, hcp Sc (ferromagnetic in r²SCAN+rVV10, unlike the real metal; the moments lower that metal by about 40 meV per Sc atom) and solid Br₂.", "Occupations of the d shells' natural orbitals, out of 1 for each spin, with U = 1.7 eV on Mn: Mn, majority 1.00 × 5 and minority 0.10 × 2, 0.03 × 2, 0.02."]}, "run_times": {"relaxation_and_ground_state": ["The learned potential PET-OMat, first guess at the structure, which DFT may not use (18 atoms): 11 s on 4 vCPUs (AMD EPYC).", "r²SCAN+U+rVV10 single point, 4 runs (18 atoms, spin-polarised): from 18 s (18 k-points, light settings) to 25 s (32 k-points) on 4 vCPUs (Intel Xeon), summing to 89 s.", "r²SCAN+U+rVV10 single point, 6 runs (spin-polarised): from 10 s (36 atoms, 9 k-points, light settings) to 45 s (36 atoms, 54 k-points) on 16 vCPUs (Intel Xeon), summing to 2.4 min.", "r²SCAN+U+rVV10 relaxation (18 atoms, 32 k-points, spin-polarised, 5 steps): 18 s on 16 vCPUs (Intel Xeon).", "r²SCAN+U+rVV10 single point with band energies, 3 runs (36 atoms, 54 k-points, spin-polarised): from 88 s (bands at 17 k-points) to 3.0 min (bands at 58 k-points) on 16 vCPUs (Intel Xeon), summing to 6.2 min.", "Together these used 2.5 vCPU-hours."]}}